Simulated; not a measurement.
{"formula": "Tl3Mn2ScTe6", "space_group": "C2/m", "property": "electric field gradients and quadrupole couplings", "method": {"name": "r²SCAN+rVV10", "program": "dft", "known_error": "In our tests on 74 crystals, none a known magnet or with a U, 83 quadrupole couplings lay typically 10% from the measured ones, but small ones can be far off, and in four salts with nearly degenerate d orbitals Fe's Mössbauer splittings were mostly 1.6 to 3 times too large."}, "notes": ["The gradients are for atoms at rest. Vzz is the tensor's principal value of largest size. A coupling is the size of eQVzz/h, for the isotope's tabulated quadrupole moment Q (Stone, IAEA, INDC(NDS)-0833, 2021). A site's number counts its element's sites in the structure's order.", "Spin–orbit coupling is left out, which can move the gradients at and beside Tl and Te. In our tests it moved some heavy elements' by next to nothing, and Bi's in Bi₂Se₃ by over half.", "We haven't compared a gradient at Tl1 and Tl2 with measurement, so the known error doesn't cover it.", "The gradients are those of the magnetic state, whose order, uneven filling of the orbitals or slight distortion can give a site a gradient or an asymmetry that the structure's symmetry forbids. Where it makes a site's atoms differ, the largest is given. An NQR line leaves out the hyperfine field of that order, which would split it.", "The remaining notes are on the crystal's structure and ground state.", "r²SCAN+rVV10 can give a metal moments that are too large, or that the real one lacks, and can choose the wrong order."], "values": {"sites": {"Tl1": {"Vzz_1e21_V_per_m2": -5.11, "asymmetry": 0.23}, "Tl2": {"Vzz_1e21_V_per_m2": -5.23, "asymmetry": 0.48}, "Mn": {"Vzz_1e21_V_per_m2": 0.32, "asymmetry": 0.15, "isotope": "55Mn", "quadrupole_coupling_size_MHz": 2.55, "highest_NQR_line_MHz": 0.762}, "Sc": {"Vzz_1e21_V_per_m2": -0.45, "asymmetry": 0.56, "Vzz_axis": "at 20° to its shortest bond (to Te)", "isotope": "45Sc", "quadrupole_coupling_size_MHz": 2.41, "highest_NQR_line_MHz": 0.5}, "Te1": {"Vzz_1e21_V_per_m2": -15.0, "asymmetry": 0.08}, "Te2": {"Vzz_1e21_V_per_m2": -15.6, "asymmetry": 0.27}}}, "structure": {"cell": {"a": 7.274, "b": 12.561, "c": 8.051, "beta": 107.18}, "sites": [["Tl", "2a", 0, 0, 0], ["Tl", "4g", 0, 0.34, 0], ["Mn", "4h", 0, 0.1683, 0.5], ["Sc", "2d", 0, 0.5, 0.5], ["Te", "4i", 0.2239, 0, 0.6984], ["Te", "8j", 0.2378, 0.3292, 0.7046]], "relaxed_in": "r²SCAN+rVV10", "starting_structure": "a calculated one from the Alexandria database"}, "ground_state": {"method": "r²SCAN+rVV10", "program": "dft", "energy_above_hull_meV_per_atom": 22, "magnetic_order": "ferromagnetic"}, "notes_on_the_results": {"notes": ["At Tl1, Tl2, Mn, Te1 and Te2, a coarser mesh of k-points may change the gradient by up to a quarter, or by 0.04 × 10²¹ V/m² where it is small."]}, "run_times": {"this_property": ["r²SCAN+rVV10 single point with electric field gradients, 2 runs (12 atoms, spin-polarised): 87 s (294 k-points) and 2.1 min (567 k-points) on 16 vCPUs (Intel Xeon)."]}}